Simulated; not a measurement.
{"formula": "Rb3AgGe4", "space_group": "Pmmn", "property": "electric field gradients and quadrupole couplings", "method": {"name": "r²SCAN", "program": "dft", "known_error": "In our tests on 74 crystals, 83 quadrupole couplings of various elements lay typically 10% from the measured ones, and within 25% four times in five, though small ones can be far off."}, "notes": ["The gradients are for atoms at rest. Vzz is the tensor's principal value of largest size. A coupling is the size of eQVzz/h, for the isotope's tabulated quadrupole moment Q (Stone, IAEA, INDC(NDS)-0833, 2021). A site's number counts its element's sites in the structure's order.", "The remaining notes are on the crystal's structure and ground state.", "In an intermetallic compound, boride, carbide or silicide of a transition metal, the gap in r²SCAN can be too wide as well as too narrow."], "values": {"sites": {"Rb1": {"Vzz_1e21_V_per_m2": 7.03, "asymmetry": 0.56, "Vzz_axis": "along b", "isotope": "87Rb", "quadrupole_coupling_size_MHz": 22.7, "highest_NQR_line_MHz": 11.9}, "Rb2": {"Vzz_1e21_V_per_m2": -3.76, "asymmetry": 0.5, "Vzz_axis": "towards a neighbouring Ag", "isotope": "87Rb", "quadrupole_coupling_size_MHz": 12.1, "highest_NQR_line_MHz": 6.32}, "Ag": {"Vzz_1e21_V_per_m2": -19.5, "asymmetry": 0.09}, "Ge1": {"Vzz_1e21_V_per_m2": 5.55, "asymmetry": 0.47, "isotope": "73Ge", "quadrupole_coupling_size_MHz": 26.3, "highest_NQR_line_MHz": 4.3}, "Ge2": {"Vzz_1e21_V_per_m2": 4.7, "asymmetry": 0.25, "isotope": "73Ge", "quadrupole_coupling_size_MHz": 22.3, "highest_NQR_line_MHz": 3.7}}}, "structure": {"origin_choice": 2, "cell": {"a": 6.931, "b": 12.423, "c": 6.231}, "sites": [["Rb", "2a", 0.25, 0.25, 0.0726], ["Rb", "4e", 0.25, 0.0153, 0.6658], ["Ag", "2b", 0.25, 0.75, 0.8081], ["Ge", "4e", 0.25, 0.6402, 0.1732], ["Ge", "4f", 0.555, 0.25, 0.5611]], "relaxed_in": "r²SCAN", "starting_structure": "a calculated one from the Alexandria database"}, "ground_state": {"method": "r²SCAN", "program": "dft", "energy_above_hull_meV_per_atom": 0, "magnetic_order": "none"}, "run_times": {"this_property": ["r²SCAN single point with electric field gradients (16 atoms, 72 k-points): 46 s on 4 vCPUs (Intel Xeon)."]}}